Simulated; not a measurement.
{"formula": "BaGeO3", "space_group": "P-62m", "property": "Bader charges", "method": {"name": "r²SCAN, with Bader's analysis of the density", "program": "our DFT code", "known_error": "In our tests on over 100 crystals, our DFT code's and VASP's mean charges of an element differed by 0.01 e in the median, and by about 0.3 e at most, in perchlorates, where our DFT code's match a calculation with all the electrons."}, "notes": ["A Bader charge is not an oxidation state: in a salt it's usually smaller, and in an alloy it also counts how the atoms share the space.", "Our own script averages the atoms' charges, and gives any maximum of the density on a bond between two like atoms of a non-metal or metalloid to those atoms.", "The remaining notes are on the crystal's structure and ground state.", "The gap in r²SCAN is typically 20 to 30% too narrow, by our tests."], "caution": "The crystal's structure or ground state is in some doubt; see the notes after the results.", "structure": {"cell": {"a": 7.327, "c": 5.81}, "sites": [["Ba", "3f", 0.3365, 0, 0], ["Ge", "3g", 0.7412, 0, 0.5], ["O", "3g", 0.229, 0, 0.5], ["O", "6i", 0.6428, 0, 0.2316]], "relaxed_in": "r²SCAN", "starting_structure": "a calculated one from the Alexandria database"}, "values": {"mean_charges_e": {"Ba": 1.63, "Ge": 2.42, "O": -1.35}, "mean_basin_volumes_Å3": {"Ba": 26.8, "Ge": 8.7, "O": 17.7}}, "ground_state": {"method": "r²SCAN", "program": "our DFT code", "energy_above_hull_meV_per_atom": 77, "magnetic_order": "none"}, "notes_on_the_results": {"notes": ["The remaining notes are on the crystal's structure and ground state.", "The crystal lies 77 meV per atom above another structure of this formula, one from OQMD in space group C2/c.", "Another structure of this formula, one from the Materials Project in space group P2_12_12_1, lies 62 meV per atom below the crystal."]}, "run_times": {"this_property": ["Our DFT code, r²SCAN single point with Bader charges (15 atoms, 175 k-points): 28 s on 4 vCPUs (Intel Xeon)."]}}